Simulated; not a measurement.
{"formula": "AgBi(SO4)2", "space_group": "R-3", "property": "effective masses", "method": {"name": "r²SCAN without spin–orbit coupling or phonons, as the bare bands' conductivity masses, averaged over each edge's carriers at 300 K", "program": "The DFT code and BoltzTraP2 26.3.1"}, "notes": ["A carrier's mass is the harmonic mean over directions.", "The distance to the next band is the least at one k-point, among the states within 0.1 eV of the edge.", "Spin–orbit coupling on its heavy atoms can change the masses markedly.", "Coordinates of k are in the reciprocal axes of the conventional cell.", "The remaining notes are on the crystal's structure and ground state.", "r²SCAN puts Cu's and Ag's filled d levels too high, so such a compound's gap is typically 0.8 to 1.5 eV too narrow, and can close.", "With spin–orbit coupling a gap in r²SCAN is usually too narrow, so it needn't be nearer the real one than the gap without."], "caution": "Some of these results are doubtful; see the notes after them.", "structure": {"cell": {"a": 5.037, "c": 21.271}, "sites": [["Ag", "3a", 0, 0, 0], ["Bi", "3b", 0, 0, 0.5], ["S", "6c", 0, 0, 0.2568], ["O", "6c", 0, 0, 0.3247], ["O", "18f", 0.0277, 0.2907, 0.7684]], "relaxed_in": "r²SCAN", "starting_structure": "a calculated one from the Alexandria database"}, "values": {"electron_mass_mₑ": 0.69, "electron_masses_by_direction_mₑ": {"in the ab plane": 0.62, "along c": 0.89}, "electron_density_of_states_mass_mₑ": 0.68, "effective_density_of_conduction_states_at_300_K_per_cm3": 1.4e+19, "conduction_bottom_at": "zone-boundary point k = (0, 0, 1.5)", "distance_to_the_next_conduction_band_eV": 0.87, "hole_mass_mₑ": 3.5, "hole_masses_by_direction_mₑ": {"in the ab plane": 4.1, "along c": 2.7}, "hole_density_of_states_mass_mₑ": 6.9, "effective_density_of_valence_states_at_300_K_per_cm3": 4.6e+20, "valence_top_at": "zone-boundary point k = (0, 0.5, 1)", "distance_to_the_next_valence_band_eV": 0.12}, "ground_state": {"method": "r²SCAN", "program": "dft", "energy_above_hull_meV_per_atom": 32, "magnetic_order": "none"}, "notes_on_the_results": {"on_the_method": {"known_error": "We have no test on bands as narrow as its holes', whose masses depend strongly on the functional, and whose real carriers often hop as small polarons."}}, "run_times": {"this_property": ["r²SCAN single point with band energies, 2 runs (12 atoms, 81 k-points): 16 s (bands at 56 k-points) and 20 s (bands at 101 k-points) on 4 vCPUs (AMD EPYC).", "r²SCAN single point with band energies, 3 runs (12 atoms, 81 k-points): from 11 s to 12 s (both of those: bands at 320 k-points) on 16 vCPUs (AMD EPYC), summing to 35 s.", "BoltzTraP2, band interpolation and Boltzmann transport (12 atoms, 6 bands, 412 irreducible k-points): 6 s on 4 vCPUs (AMD EPYC).", "Together these used 12 vCPU-minutes."]}}